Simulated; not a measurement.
{"formula": "SnO2", "space_group": "Pbcn", "property": "point defect", "of": {"defect": "F on O's site"}, "method": {"name": "DD-RSH-CAM supercell at one k-point, with the atoms held where r²SCAN left them after a search in PBEsol, and corrected for its size", "program": "VASP 6.6.1, with our DFT code for the band gap and the permittivities, and pydefect 0.10.1 for the correction", "known_error": "Seventeen donors' levels were 0.19 eV from measured ones on average, but the six deeper than 0.1 eV were 0.4 off and the worst 1.7."}, "notes": ["Charges from +1 to −1 were calculated, in a supercell of 96 atoms whose images lie 11.1 Å apart. There, at one mean-value k-point, away from Γ, VASP relaxed ten defect structures with PBEsol, and then, with r²SCAN, the best at each charge that the defect held. A relaxation stops, often at its first step in the second functional, once it is predicted to gain under 4 meV more in the first or 8 meV in the second, and that gain is counted. One that runs out of steps may have up to 50 meV left. The size correction (after Kumagai and Oba) uses a static permittivity of 11.4 to 12.0 by axis.", "Only the nearest neighbours are listed, so longer bonds may be left out.", "The remaining notes are on the crystal's structure and ground state.", "The gap of an oxide of Zn, Cd, In or tetravalent Sn in r²SCAN is often half the real one."], "caution": "Some of these results are doubtful; see the notes after them.", "structure": {"cell": {"a": 4.731, "b": 5.745, "c": 5.239}, "sites": [["Sn", "4c", 0, 0.1651, 0.25], ["O", "8d", 0.2298, 0.1077, 0.5789]], "relaxed_in": "r²SCAN", "starting_structure": "a calculated one from the Open Quantum Materials Database"}, "values": {"host_band_gap_eV": 4.32, "stable_charges": [1, 0], "transition_levels": [{"charges": "+1/0", "above_valence_band_eV": 4.29, "below_conduction_band_eV": 0.02, "kind": "shallow donor"}]}, "ground_state": {"method": "r²SCAN", "program": "our DFT code", "energy_above_hull_meV_per_atom": 17, "magnetic_order": "none"}, "notes_on_the_results": {"notes": ["VASP then ran DD-RSH-CAM on two of the defect's structures and on the perfect cell, with the atoms held. Those are the states that were stable in r²SCAN or might become so, and the hybrid hasn't tested any other charge. The valence-band top is the perfect cell's highest level, moved by r²SCAN's step from its k-point to the true top, and the gap of 4.3 eV is DD-RSH-CAM's by our DFT code. These values leave out spin–orbit coupling, which hardly changes the ground state's gap. DD-RSH-CAM's share of exact exchange falls from 100% at short range to 24% at long range, which is the inverse of the crystal's electronic permittivity, and is half way between at 0.3 Å.", "As the Fermi level rises through the gap, the defect's charge goes from +1 to 0. (+1/0) is shallow: no deeper state of its electron was found, and a hydrogen-like model with a calculated band mass of 0.21 free-electron masses binds it by roughly 0.022 eV. No negative state was found to be stable in the gap.", "Counting from the valence-band top, the study from r²SCAN's energies, in HSE06's gap of 3.1 eV, has (+1/0) shallow, about 0.022 eV from the conduction-band bottom by a hydrogen-like model.", "At a charge of +1, it has 3 Sn at 2.15 to 2.29 Å, where O had 3 Sn at 2.04 to 2.11 Å.", "In DD-RSH-CAM some of the charge is in a band at a charge of 0, so that state is left out.", "At a charge of −1 the extra electrons spread widely from each of the search's usual starting structures that settled in PBEsol, whose conduction band lies too low. So four distorted starting structures were relaxed again at a k-point where that band lies 1.23 eV higher. None gave a settled structure with those electrons localised in the gap. A DX centre isn't ruled out.", "These further numbers aren't settled. A state at a charge of 0 isn't counted, since some of the charge is in a band. If it is counted, then by DD-RSH-CAM's own states, at +1 and 0, (+1/0) lies 0.20 eV inside the conduction band. The energy of so spread an electron depends on the cell. At its one k-point, the perfect crystal's lowest empty level lies 0.81 eV above the conduction-band bottom, and the electron gains up to 0.40 eV by exchange with itself.", "A shallow level's depth isn't the hybrid's own, since the model takes its mass and permittivity from the study in r²SCAN. In our tests on nine oxides of Zn, Cd or main-group metals, DD-RSH-CAM's gap was always wider than the measured one, by 0.7 eV on average. So this gap may be too wide, and levels may lie nearer one edge or both than is given.", "The remaining notes are on the crystal's structure and ground state.", "The crystal lies 17 meV per atom above another structure of this formula, one from the Materials Project in space group P4_2/mnm."]}, "run_times": {"this_property": ["Our DFT code, r²SCAN DFPT permittivity and Born charges with their ground state (12 atoms, 120 k-points, further k-points of its own for the field's response): 25 s on 16 vCPUs (AMD EPYC).", "Our DFT code, RPA@r²SCAN dielectric matrix at one q-point with its ground state (12 atoms, 4 k-points, 1,278 empty bands, 150 eV screening cutoff): 41 s on 16 vCPUs (Intel Xeon).", "Our DFT code, DD-RSH-CAM single point (12 atoms, 64 k-points): 17 s on 16 vCPUs (AMD EPYC 9R45).", "Our DFT code, DD-RSH-CAM's screened stand-in single point with band energies (12 atoms, 64 k-points, bands at 2 k-points): 84 s on 16 vCPUs (Intel Xeon).", "Our DFT code, r²SCAN single point (12 atoms, 72 k-points): 7 s on 4 vCPUs (Intel Xeon Platinum 8488C).", "Our DFT code, HSE06 single point with band energies (12 atoms, 64 k-points, bands at 2 k-points): 21 s on 16 vCPUs (Intel Xeon 6975P-C).", "Our DFT code, r²SCAN single point with band energies (12 atoms, 128 k-points, bands at 4 k-points): 5 s on 4 vCPUs (AMD EPYC).", "Our DFT code, r²SCAN DFPT Γ-point phonons, permittivity and Born charges with their ground state (12 atoms, 120 k-points, further k-points of its own for the field's response): 2.6 min on 4 vCPUs (Intel Xeon 6975P-C).", "pydefect, finite-size charge corrections, 10 runs: 2 to 3 s each on 4 vCPUs (Intel Xeon), summing to 23 s.", "Its runs, timed or not, include those on the perfect crystal, and the semilocal search for the defect's structures."]}}